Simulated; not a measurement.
{"material": "amorphous SiO₂/largely crystalline HfO₂ with an oxide layer of 50% W and 50% Yb, at 10.9×10¹⁴ cations/cm²", "family": "thinner and thicker dipole layers between amorphous silica and largely crystalline hafnia", "design": {"dopant": "Yb", "codopant": "W", "share": 50, "cations": 12}, "added_cations_1e14_per_cm2": {"W": 5.44, "Yb": 5.44}, "method": "Learned potentials made this structure. NEP89 quenched the two films, and PET-MAD relaxed them, and then, with every mass set to 25 u, melted the middle of the stack at 5000 K, held it at 3200 K for 4.5 ps, cooled it to 1400 K in 9 ps and then to 100 K, and relaxed it. r²SCAN in VASP at 420 eV (PAW, Γ point, dipole correction) then relaxed it for up to 12 steps, towards 0.12 eV/Å. Atoms tagged 0 stayed where the potentials put them, and those tagged 2 moved as one body. A threshold shift is the vacuum step of a blank, which is the same stack with a layer of HfO₂, less this stack's. The learned potential is poor for open 4f shells, so it melted Lu in place of Yb, and only the DFT relaxation tells the two apart. There Yb is trivalent, with its 4f electrons held in the core, so their levels are left out of the gap. Our DFT code has no PAW file of Eu, Gd or Yb with 4f in the core, so VASP calculated these cells. The undoped ones are our DFT code's. The blank's layer has as many cations as this one. What HSE06 adds to the blank is taken from a blank with eight. No cell was tested for whether bonds still join the silica to the hafnia.", "check_against_measurements": "At this dose the method failed its check. With La, Al and Y, mean shifts from the blank were 0.37 V off, where predicting no shift gives 0.29, though the three came out in the measured order. From the stack with no layer, which wasn't the check's zero, they were 0.20 V off. The measured values were interpolated or scaled from other doses, and the other elements and quantities are unchecked at this one. No measured shift was compared for W. No measured shift was compared for Yb.", "limits": "There is no silicon channel, gate metal or fixed charge, and the layer was put at the interface by hand. The potentials have no explicit long-range electrostatics. PET-MAD's energies favour large dipoles more than r²SCAN's do, so it probably exaggerates differences between layers. The slab's free faces can set its gap. The melt's height is fixed by an assumed volume for each oxide, which the added thickness mostly repeats.", "note": "This is one small glass. Its step scatters from glass to glass by 0.6 to 1.2 V, depending on the layer, so only the mean of many is a prediction. A state's shares are of its weight inside VASP's PAW spheres, and another division would give other shares.", "zero_of_the_shifts": "The blank only adds HfO₂ to HfO₂, which should shift nothing, yet its vacuum step lies 0.41 ± 0.05 V from that of the stack with no layer, for an unknown cause. So the zero of these shifts is unsure by about that much, and those from the blank were mostly more negative than the measured ones. This layer's mean shift is negative from the blank and positive from the stack with no layer, so the calculation doesn't show which way it moves a threshold.", "threshold_shift_of_all_cells_V": {"mean": -0.281, "standard_error": 0.092, "cells": 128, "mean_from_the_stack_with_no_layer": 0.129}, "r2SCAN": {"vacuum_step_hafnia_less_silica_eV": -0.453, "slab_gap_eV": 2.744, "highest_filled_state_shares": {"O": 0.98, "Si": 0.02, "Hf": 0.0, "W": 0.0, "Yb": 0.0}, "lowest_empty_state_shares": {"O": 0.23, "Si": 0.0, "Hf": 0.04, "W": 0.71, "Yb": 0.02}, "threshold_shift_V": -1.826, "largest_force_left_eV_per_angstrom": 0.149, "dopants": {"W": {"effective_coordination_number": 4.45, "oxygen_bond_angstrom": 1.833, "share_of_its_oxygens_on_Si": 0.14, "share_of_its_oxygens_on_Hf": 0.36}, "Yb": {"effective_coordination_number": 5.73, "oxygen_bond_angstrom": 2.209, "share_of_its_oxygens_on_Si": 0.35, "share_of_its_oxygens_on_Hf": 0.35}}, "Si_O_Si_bridges": 39, "oxygens_on_one_Si": 17, "O_O_bonds": 0}, "structure_from_the_learned_potentials": {"cell_angstrom": [10.5, 10.5, 32.0], "elements": "O O O Si O O Si O O Si Si Si O O Si Si O Si O Si O Si Si Si O O Si O Si O O O Si Si O O Si O O Si O O Si O O O O O O O O O O Si O Si Si O O Si O O O O O O O O Si O O O O Hf Hf O O O O O O O O Hf Hf O O Hf O O O Hf O O O O Hf Hf O O O O Hf O Hf O O O Hf O Hf Hf O O O O O Hf Hf Hf O O O Hf Hf O O Hf O Hf O O O Hf O Hf O O O O Hf O Hf O W O O O O O Yb O O O O Yb O O O O O W O O O O W O O O W O O O Yb O Yb Yb O O Yb W W", "tags": "011011110011110001000010000011011101011110111101000011001110011110001010212112212221211212111111112222111222212212111221122122111222221121122211111111111111111111111111111111111111111", "positions_angstrom": [[9.99, 1.163, 5.539], [6.866, 1.154, 11.014], [0.247, 1.85, 13.517], [6.334, 0.602, 7.329], [10.359, 8.467, 9.46], [2.128, 6.498, 12.6], [6.246, 7.112, 11.247], [9.159, 6.765, 10.963], [8.33, 4.993, 8.031], [7.31, 4.896, 9.296], [0.062, 1.03, 8.979], [4.677, 8.478, 10.182], [8.572, 9.458, 11.103], [9.708, 4.825, 12.593], [10.016, 8.405, 7.92], [2.273, 7.023, 7.149], [2.165, 5.665, 6.251], [9.38, 9.711, 19.268], [5.89, 4.426, 8.615], [10.462, 2.546, 6.328], [2.137, 4.033, 8.32], [7.879, 7.685, 6.106], [5.164, 3.814, 13.876], [8.198, 4.75, 6.415], [9.816, 9.944, 7.419], [5.176, 10.099, 6.777], [4.969, 8.501, 6.999], [7.59, 0.715, 6.31], [6.147, 1.347, 12.477], [7.721, 6.282, 16.266], [8.616, 7.689, 7.543], [6.134, 2.93, 12.869], [9.616, 5.185, 11.004], [9.75, 8.261, 10.912], [2.608, 6.528, 8.674], [6.838, 6.252, 10.021], [9.007, 10.452, 6.094], [9.129, 1.004, 9.699], [2.99, 4.846, 10.705], [7.79, 0.197, 10.128], [10.134, 9.987, 14.355], [3.49, 7.952, 6.554], [2.911, 5.052, 12.309], [4.58, 10.141, 15.951], [8.374, 4.282, 10.399], [4.569, 0.908, 12.363], [8.546, 9.016, 5.342], [4.651, 7.28, 15.781], [6.987, 0.029, 8.694], [0.841, 7.789, 7.198], [8.214, 6.169, 5.572], [1.482, 3.083, 5.967], [4.604, 7.048, 11.002], [0.901, 0.507, 14.063], [6.249, 7.796, 6.261], [5.566, 3.624, 7.216], [2.024, 5.171, 9.471], [4.25, 3.842, 17.566], [0.275, 8.388, 12.134], [2.477, 4.132, 6.735], [10.492, 2.224, 7.911], [6.168, 4.683, 14.867], [6.209, 8.751, 10.791], [3.595, 9.502, 10.844], [1.975, 3.95, 12.984], [5.664, 2.043, 7.529], [4.088, 3.887, 6.588], [4.992, 8.235, 8.588], [3.555, 10.157, 12.362], [6.736, 4.058, 6.168], [0.486, 5.162, 10.091], [9.41, 3.754, 5.985], [3.575, 0.417, 24.644], [8.871, 0.283, 22.525], [2.163, 5.673, 25.129], [8.082, 8.789, 18.754], [7.137, 4.072, 17.564], [8.784, 2.175, 26.609], [8.786, 9.171, 26.61], [10.085, 3.228, 21.12], [1.048, 0.424, 24.844], [6.299, 3.925, 24.844], [0.726, 9.174, 26.656], [0.91, 1.903, 17.352], [10.08, 0.423, 26.236], [7.638, 5.701, 23.054], [0.257, 0.768, 21.974], [2.164, 9.173, 25.13], [10.238, 0.025, 18.116], [8.785, 5.675, 26.611], [5.111, 7.662, 21.272], [8.634, 3.914, 22.378], [7.964, 2.073, 22.923], [1.974, 4.24, 21.053], [4.474, 4.79, 20.665], [2.419, 2.439, 22.847], [3.609, 7.379, 22.563], [6.196, 5.802, 21.39], [8.827, 7.418, 24.652], [3.534, 9.171, 26.602], [8.828, 0.419, 24.653], [0.725, 2.174, 26.657], [1.177, 9.425, 21.503], [2.465, 9.009, 22.994], [0.207, 4.938, 20.082], [6.3, 0.426, 24.844], [3.574, 3.921, 24.646], [1.046, 3.923, 24.841], [4.827, 7.423, 26.231], [7.541, 9.217, 22.809], [7.415, 9.175, 25.137], [2.162, 2.175, 25.129], [7.301, 4.182, 21.022], [5.973, 2.174, 26.657], [2.776, 1.186, 17.87], [9.305, 5.752, 18.765], [10.104, 8.959, 22.699], [4.827, 0.423, 26.229], [10.08, 3.923, 26.235], [1.458, 2.183, 21.105], [8.502, 10.489, 20.472], [1.049, 7.423, 24.843], [6.3, 7.425, 24.846], [3.198, 4.322, 19.172], [4.827, 3.923, 26.23], [5.974, 5.673, 26.658], [2.142, 0.322, 20.364], [0.423, 3.712, 14.145], [1.18, 3.164, 18.984], [7.414, 2.175, 25.136], [3.532, 2.172, 26.6], [3.534, 5.675, 26.601], [0.727, 5.672, 26.656], [10.079, 7.423, 26.235], [2.36, 5.808, 23.003], [8.912, 7.351, 22.526], [3.576, 7.419, 24.644], [4.045, 6.354, 18.439], [2.399, 7.77, 20.771], [8.824, 3.922, 24.653], [7.414, 5.674, 25.138], [5.974, 9.176, 26.657], [3.452, 4.23, 22.494], [3.537, 2.383, 20.169], [8.306, 6.956, 17.856], [1.4, 0.616, 15.648], [4.212, 2.882, 14.734], [5.014, 0.056, 20.847], [9.274, 2.264, 17.251], [0.687, 5.742, 14.699], [6.626, 9.056, 20.605], [7.676, 7.232, 20.993], [10.452, 8.746, 20.011], [9.538, 7.925, 16.951], [6.968, 0.4, 13.458], [4.427, 1.853, 16.506], [4.388, 4.942, 12.964], [4.274, 8.998, 13.35], [5.307, 1.061, 18.408], [2.133, 0.012, 13.062], [6.59, 6.772, 18.507], [3.991, 0.683, 19.519], [9.395, 7.402, 14.018], [1.735, 5.86, 19.11], [6.701, 1.834, 15.988], [1.067, 3.254, 15.991], [5.108, 8.789, 14.984], [1.845, 8.111, 17.619], [8.835, 3.841, 14.997], [1.346, 0.424, 9.503], [2.87, 7.615, 18.942], [6.901, 6.935, 12.687], [3.843, 9.161, 18.977], [1.636, 8.266, 14.769], [0.504, 9.262, 16.402], [9.972, 5.777, 21.762], [8.328, 9.333, 13.477], [8.017, 5.722, 14.064], [6.876, 8.703, 14.985], [4.926, 5.661, 22.949], [5.565, 5.54, 16.919], [7.926, 3.025, 16.393], [0.767, 7.209, 13.687]]}, "structure_after_r2SCAN": {"cell_angstrom": [10.5, 10.5, 32.0], "elements": "O O O Si O O Si O O Si Si Si O O Si Si O Si O Si O Si Si Si O O Si O Si O O O Si Si O O Si O O Si O O Si O O O O O O O O O O Si O Si Si O O Si O O O O O O O O Si O O O O Hf Hf O O O O O O O O Hf Hf O O Hf O O O Hf O O O O Hf Hf O O O O Hf O Hf O O O Hf O Hf Hf O O O O O Hf Hf Hf O O O Hf Hf O O Hf O Hf O O O Hf O Hf O O O O Hf O Hf O W O O O O O Yb O O O O Yb O O O O O W O O O O W O O O W O O O Yb O Yb Yb O O Yb W W", "tags": "011011110011110001000010000011011101011110111101000011001110011110001010212112212221211212111111112222111222212212111221122122111222221121122211111111111111111111111111111111111111111", "positions_angstrom": [[9.99, 1.163, 5.539], [6.945, 1.112, 11.042], [0.253, 1.899, 13.415], [6.334, 0.602, 7.329], [10.394, 8.495, 9.44], [2.234, 6.471, 12.55], [6.265, 7.115, 11.23], [9.191, 6.769, 10.912], [8.33, 4.993, 8.031], [7.31, 4.896, 9.296], [0.089, 1.058, 9.007], [4.681, 8.465, 10.169], [8.611, 9.427, 11.091], [9.772, 4.853, 12.553], [10.016, 8.405, 7.92], [2.273, 7.023, 7.149], [2.165, 5.665, 6.251], [9.537, 9.772, 19.114], [5.89, 4.426, 8.615], [10.462, 2.546, 6.328], [2.137, 4.033, 8.32], [7.879, 7.685, 6.106], [5.268, 3.792, 13.796], [8.198, 4.75, 6.415], [9.816, 9.944, 7.419], [5.176, 10.099, 6.777], [4.969, 8.501, 6.999], [7.59, 0.715, 6.31], [6.116, 1.294, 12.438], [7.838, 6.271, 16.176], [8.616, 7.689, 7.543], [6.23, 2.872, 12.822], [9.638, 5.19, 10.971], [9.803, 8.254, 10.888], [2.608, 6.528, 8.674], [6.861, 6.265, 9.998], [9.007, 10.452, 6.094], [9.146, 0.966, 9.685], [3.038, 4.812, 10.661], [7.812, 0.152, 10.12], [10.183, 10.024, 14.243], [3.49, 7.952, 6.554], [3.001, 5.024, 12.263], [4.754, 10.161, 15.879], [8.383, 4.284, 10.39], [4.535, 0.956, 12.193], [8.546, 9.016, 5.342], [4.751, 7.323, 15.629], [6.987, 0.029, 8.694], [0.841, 7.789, 7.198], [8.214, 6.169, 5.572], [1.482, 3.083, 5.967], [4.625, 7.035, 10.983], [0.931, 0.56, 13.948], [6.249, 7.796, 6.261], [5.566, 3.624, 7.216], [2.045, 5.167, 9.466], [4.444, 3.873, 17.404], [0.408, 8.365, 12.031], [2.477, 4.132, 6.735], [10.492, 2.224, 7.911], [6.252, 4.686, 14.774], [6.222, 8.752, 10.766], [3.578, 9.481, 10.772], [2.06, 3.944, 12.963], [5.664, 2.043, 7.529], [4.088, 3.887, 6.588], [4.992, 8.235, 8.588], [3.554, 10.18, 12.266], [6.736, 4.058, 6.168], [0.508, 5.155, 10.065], [9.41, 3.754, 5.985], [3.804, 0.517, 24.402], [9.084, 0.391, 22.326], [2.391, 5.774, 24.887], [8.227, 8.856, 18.613], [7.269, 4.087, 17.487], [9.012, 2.276, 26.367], [9.014, 9.271, 26.368], [10.302, 3.316, 20.966], [1.276, 0.525, 24.602], [6.527, 4.026, 24.602], [0.954, 9.275, 26.414], [1.083, 1.929, 17.236], [10.308, 0.524, 25.994], [7.849, 5.809, 22.82], [0.46, 0.85, 21.802], [2.392, 9.274, 24.888], [10.42, 0.062, 17.97], [9.013, 5.776, 26.37], [5.301, 7.755, 21.054], [8.828, 4.018, 22.164], [8.173, 2.181, 22.704], [2.186, 4.312, 20.869], [4.688, 4.851, 20.44], [2.628, 2.529, 22.654], [3.811, 7.455, 22.348], [6.404, 5.905, 21.128], [9.055, 7.519, 24.41], [3.762, 9.272, 26.36], [9.056, 0.52, 24.411], [0.953, 2.275, 26.415], [1.355, 9.5, 21.33], [2.675, 9.092, 22.771], [0.428, 4.99, 19.915], [6.528, 0.527, 24.602], [3.802, 4.021, 24.404], [1.274, 4.024, 24.599], [5.055, 7.524, 25.989], [7.743, 9.329, 22.6], [7.644, 9.275, 24.895], [2.39, 2.275, 24.887], [7.524, 4.298, 20.793], [6.201, 2.274, 26.416], [2.964, 1.235, 17.71], [9.536, 5.837, 18.61], [10.295, 9.059, 22.517], [5.055, 0.523, 25.988], [10.308, 4.024, 25.993], [1.652, 2.257, 20.936], [8.687, 10.595, 20.29], [1.277, 7.524, 24.601], [6.528, 7.526, 24.604], [3.392, 4.36, 18.994], [5.055, 4.024, 25.988], [6.202, 5.774, 26.416], [2.29, 0.394, 20.185], [0.496, 3.735, 14.089], [1.379, 3.208, 18.832], [7.642, 2.275, 24.894], [3.76, 2.272, 26.358], [3.762, 5.776, 26.359], [0.955, 5.773, 26.414], [10.307, 7.523, 25.993], [2.596, 5.886, 22.783], [9.121, 7.437, 22.301], [3.804, 7.52, 24.403], [4.227, 6.401, 18.231], [2.56, 7.825, 20.592], [9.052, 4.023, 24.411], [7.643, 5.775, 24.896], [6.202, 9.276, 26.415], [3.682, 4.301, 22.269], [3.71, 2.451, 20.01], [8.454, 7.011, 17.748], [1.466, 0.66, 15.516], [4.318, 2.834, 14.628], [5.129, 0.116, 20.758], [9.458, 2.292, 17.226], [0.718, 5.755, 14.644], [6.81, 9.184, 20.493], [7.873, 7.356, 20.799], [10.605, 8.804, 19.865], [9.607, 8.005, 16.75], [6.755, 0.222, 13.449], [4.634, 1.865, 16.412], [4.494, 4.897, 12.862], [4.302, 9.055, 13.262], [5.521, 1.09, 18.312], [2.132, 0.051, 12.939], [6.759, 6.738, 18.446], [4.147, 0.716, 19.377], [9.453, 7.43, 13.862], [1.946, 5.902, 18.936], [6.881, 1.82, 15.895], [1.178, 3.277, 15.881], [5.257, 8.834, 14.849], [1.972, 8.153, 17.467], [8.94, 3.876, 14.937], [1.382, 0.495, 9.56], [3.042, 7.653, 18.766], [6.923, 6.925, 12.662], [3.995, 9.228, 18.802], [1.727, 8.28, 14.662], [0.631, 9.292, 16.272], [10.176, 5.874, 21.549], [8.366, 9.334, 13.461], [8.108, 5.75, 14.026], [7.038, 8.623, 14.97], [5.145, 5.745, 22.69], [5.723, 5.574, 16.792], [8.094, 3.024, 16.352], [0.847, 7.203, 13.592]]}, "run_times": ["melt and quench of 2 cells with the learned potential PET-MAD, 64 runs (183 atoms): 2,363 to 5,221 s each on 4 vCPUs (AMD EPYC, Intel Xeon).", "r²SCAN relaxation in VASP, 128 runs (183 atoms): 1,918 to 6,652 s each on 16 vCPUs (AMD EPYC, Intel Xeon).", "HSE06 single point in VASP, 4 runs (183 atoms): 1,917 to 3,871 s each on 16 vCPUs (AMD EPYC)."]}